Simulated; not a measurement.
{"material": "amorphous SiO₂/largely crystalline HfO₂ with an oxide layer of 75% Rb and 25% Ga", "family": "dipole layers between amorphous silica and largely crystalline hafnia", "design": {"dopant": "Ga", "codopant": "Rb", "share": 75}, "added_cations_1e14_per_cm2": {"Ga": 1.81, "Rb": 5.44}, "method": "Learned potentials made this structure. NEP89 quenched the two films, and PET-MAD relaxed them, and then, with every mass set to 25 u, melted the middle of the stack at 5000 K, held it at 3200 K for 4.5 ps, cooled it to 1400 K in 9 ps and then to 100 K, and relaxed it. r²SCAN at 500 eV (PAW, Γ point, dipole correction) then relaxed it for up to 12 steps, towards 0.12 eV/Å. Atoms tagged 0 stayed where the potentials put them, and those tagged 2 moved as one body. The undoped stacks' and crystalline oxides' values were calculated beforehand in the DFT code, with the same PAW files. A threshold shift is the vacuum step of a blank, which is the same stack with a layer of HfO₂, less this stack's.", "check_against_measurements": "This method missed its check: for six elements, differences between mean shifts were 0.32 V off, where 0.25 was allowed and predicting no change gives 0.44. That supports a large change's direction, and not its size. The other quantities are unchecked. No measured shift was compared for Ga. No measured shift was compared for Rb.", "limits": "There is no silicon channel, gate metal or fixed charge, and the layer was put at the interface by hand. The potentials have no explicit long-range electrostatics. PET-MAD's energies favour large dipoles more than r²SCAN's do, so it probably exaggerates differences between layers. The slab's free faces can set its gap. The melt's height is fixed by an assumed volume for each oxide, which the added thickness mostly repeats.", "note": "This is one small glass. Its step scatters from glass to glass by 0.6 to 1.2 V, depending on the layer, so only the mean of many is a prediction. A state's shares are as the DFT code divides it among the atoms, and another division would give other shares.", "zero_of_the_shifts": "The blank only adds HfO₂ to HfO₂, which should shift nothing, yet its vacuum step lies 0.26 ± 0.05 V from that of the stack with no layer, for an unknown cause. So the zero of these shifts is unsure by about that much, and those from the blank were mostly more negative than the measured ones.", "threshold_shift_of_all_cells_V": {"mean": -1.394, "standard_error": 0.114, "cells": 125, "mean_from_the_stack_with_no_layer": -1.127}, "r2SCAN": {"vacuum_step_hafnia_less_silica_eV": 0.257, "slab_gap_eV": 3.401, "highest_filled_state_shares": {"O": 0.95, "Si": 0.0, "Hf": 0.05, "Ga": 0.0, "Rb": 0.0}, "lowest_empty_state_shares": {"O": 0.56, "Si": 0.28, "Hf": 0.02, "Ga": 0.01, "Rb": 0.12}, "threshold_shift_V": -1.031, "largest_force_left_eV_per_angstrom": 0.044, "dopants": {"Ga": {"effective_coordination_number": 3.98, "oxygen_bond_angstrom": 1.831, "share_of_its_oxygens_on_Si": 0.38, "share_of_its_oxygens_on_Hf": 0.62}, "Rb": {"effective_coordination_number": 5.84, "oxygen_bond_angstrom": 2.927, "share_of_its_oxygens_on_Si": 0.52, "share_of_its_oxygens_on_Hf": 0.52}}, "Si_O_Si_bridges": 45, "oxygens_on_one_Si": 6, "O_O_bonds": 0}, "structure_from_the_learned_potentials": {"cell_angstrom": [10.5, 10.5, 29.0], "elements": "O O O O O O Si O O O O Si O Si O O O O O O Si Si O O O Si O O Si Si O O Si O O O Si Si O O O Si O Si O Si O O O O O Si Si Si O O Si Si O Si O Si O Si O O O Si O O O Si O O O Hf O O O Hf Hf Hf O O O Hf Hf O O O O O O O O O O O Hf O O Hf O Hf O Hf O O Hf Hf O O Hf O O Hf Hf Hf O O O O O Hf Hf Hf O O O O O O Hf O O O Hf Hf O O Hf Hf O O O Ga Ga Rb O Rb Rb Rb Rb O O Rb O O", "tags": "10001101011011010100010001101011110100110100101110011000110110110010001012112222121121221212222111111221211221212112211222212111121221121112221211111111111111", "positions_angstrom": [[2.757, 5.666, 12.109], [0.661, 9.747, 8.082], [6.392, 0.08, 5.818], [7.056, 6.276, 7.707], [9.773, 2.357, 11.404], [6.507, 4.433, 9.52], [3.548, 4.322, 8.329], [0.694, 10.25, 13.264], [1.014, 5.761, 5.46], [3.149, 9.905, 12.133], [7.603, 7.605, 13.332], [2.032, 4.522, 5.758], [5.188, 8.101, 12.419], [6.747, 9.629, 9.975], [0.21, 8.219, 5.964], [8.441, 2.16, 9.293], [8.786, 9.761, 6.807], [3.394, 5.215, 9.656], [6.623, 9.384, 8.232], [3.448, 2.837, 8.977], [7.683, 5.137, 8.638], [4.723, 9.664, 12.229], [4.848, 4.446, 7.36], [6.923, 8.059, 5.882], [3.56, 4.6, 5.107], [10.379, 5.701, 9.362], [4.669, 3.879, 11.487], [0.083, 6.417, 7.871], [1.461, 10.496, 9.293], [8.781, 2.547, 7.832], [7.125, 8.192, 10.661], [5.112, 10.495, 13.621], [1.599, 9.469, 12.168], [4.265, 10.474, 16.226], [0.452, 0.403, 5.704], [1.963, 3.352, 11.267], [10.4, 6.648, 6.261], [6.131, 1.59, 6.385], [0.234, 4.086, 9.492], [0.415, 5.699, 13.29], [1.228, 3.154, 5.31], [3.182, 4.477, 11.112], [7.602, 1.926, 6.944], [0.953, 1.858, 6.271], [0.674, 6.406, 10.585], [5.069, 4.354, 5.753], [8.774, 5.776, 9.669], [5.383, 10.116, 10.775], [7.196, 2.974, 11.538], [2.431, 1.623, 6.88], [10.278, 2.245, 7.325], [0.612, 2.838, 10.472], [8.27, 1.915, 10.83], [3.51, 1.493, 8.072], [5.62, 2.829, 5.433], [5.017, 1.381, 7.538], [6.678, 7.39, 12.078], [4.298, 0.859, 14.875], [8.871, 6.285, 5.774], [6.209, 4.276, 11.104], [1.126, 9.648, 10.621], [7.275, 6.494, 6.116], [6.517, 5.728, 11.798], [1.24, 6.38, 12.152], [2.263, 4.556, 7.37], [8.531, 4.134, 7.7], [7.791, 0.316, 10.742], [10.399, 9.663, 6.637], [6.222, 5.468, 5.361], [3.064, 0.186, 8.882], [1.528, 7.922, 12.576], [7.186, 9.444, 6.697], [5.388, 3.934, 17.794], [4.092, 10.191, 23.881], [7.607, 6.713, 20.162], [9.344, 7.926, 19.706], [9.328, 2.544, 21.88], [7.588, 7.751, 23.836], [7.594, 10.194, 23.884], [5.84, 3.792, 23.464], [5.858, 2.821, 19.72], [7.591, 1.133, 22.358], [7.624, 3.824, 19.559], [4.162, 3.927, 20.087], [4.09, 2.498, 23.831], [9.687, 2.474, 16.387], [4.094, 6.378, 22.358], [9.341, 0.014, 22.07], [0.327, 0.558, 16.332], [4.089, 4.941, 23.889], [0.591, 9.131, 19.927], [2.334, 2.538, 21.878], [0.595, 4.938, 23.893], [9.336, 7.792, 21.878], [5.843, 0.015, 22.066], [2.423, 4.159, 18.205], [10.492, 2.447, 14.565], [2.293, 9.403, 18.084], [2.374, 2.742, 19.712], [5.99, 9.427, 18.168], [10.25, 4.172, 17.145], [5.844, 9.043, 23.456], [5.837, 2.541, 21.875], [4.066, 5.371, 18.636], [7.59, 4.943, 23.893], [9.27, 2.803, 19.861], [2.381, 6.648, 18.21], [0.585, 2.496, 23.834], [9.338, 3.793, 23.468], [0.638, 0.102, 18.46], [5.843, 5.262, 22.074], [4.163, 1.373, 20.079], [7.591, 6.381, 22.363], [4.074, 6.621, 20.264], [2.366, 1.392, 18.238], [2.345, 9.04, 23.456], [0.595, 6.375, 22.361], [7.613, 0.029, 18.706], [0.472, 3.896, 19.867], [2.35, 7.787, 21.871], [7.584, 2.5, 23.836], [4.098, 7.749, 23.829], [9.343, 5.266, 22.081], [2.34, 8.05, 19.725], [4.091, 1.129, 22.356], [0.72, 5.406, 18.521], [0.634, 6.596, 20.256], [9.284, 9.495, 18.18], [0.597, 1.358, 20.165], [0.6, 7.746, 23.828], [9.275, 1.567, 18.233], [2.343, 5.26, 22.071], [9.342, 9.044, 23.461], [7.616, 9.168, 20.106], [5.443, 6.751, 18.095], [0.593, 10.187, 23.887], [5.893, 7.923, 19.697], [4.054, 0.045, 18.337], [7.564, 1.373, 20.256], [2.339, 0.012, 22.067], [0.59, 1.128, 22.361], [2.341, 3.792, 23.464], [4.101, 9.127, 19.827], [5.844, 7.79, 21.871], [0.95, 1.511, 9.616], [1.068, 0.951, 14.635], [6.059, 2.644, 16.633], [5.486, 8.079, 15.609], [2.825, 1.307, 14.396], [8.32, 10.277, 13.572], [8.628, 4.613, 13.588], [0.379, 7.934, 15.613], [2.36, 4.092, 14.601], [7.787, 2.817, 16.037], [6.011, 1.455, 18.101], [7.673, 5.49, 17.349], [9.827, 6.807, 18.076], [5.135, 2.23, 15.139]]}, "structure_after_r2SCAN": {"cell_angstrom": [10.5, 10.5, 29.0], "elements": "O O O O O O Si O O O O Si O Si O O O O O O Si Si O O O Si O O Si Si O O Si O O O Si Si O O O Si O Si O Si O O O O O Si Si Si O O Si Si O Si O Si O Si O O O Si O O O Si O O O Hf O O O Hf Hf Hf O O O Hf Hf O O O O O O O O O O O Hf O O Hf O Hf O Hf O O Hf Hf O O Hf O O Hf Hf Hf O O O O O Hf Hf Hf O O O O O O Hf O O O Hf Hf O O Hf Hf O O O Ga Ga Rb O Rb Rb Rb Rb O O Rb O O", "tags": "10001101011011010100010001101011110100110100101110011000110110110010001012112222121121221212222111111221211221212112211222212111121221121112221211111111111111", "positions_angstrom": [[2.827, 5.55, 12.12], [0.661, 9.747, 8.082], [6.392, 0.08, 5.818], [7.056, 6.276, 7.707], [9.78, 2.306, 11.39], [6.518, 4.376, 9.474], [3.548, 4.322, 8.329], [0.89, 10.164, 13.07], [1.014, 5.761, 5.46], [3.314, 9.705, 12.05], [7.783, 7.482, 13.189], [2.032, 4.522, 5.758], [5.336, 7.949, 12.26], [6.851, 9.542, 9.917], [0.21, 8.219, 5.964], [8.467, 2.091, 9.273], [8.786, 9.761, 6.807], [3.418, 5.198, 9.661], [6.623, 9.384, 8.232], [3.448, 2.837, 8.977], [7.683, 5.137, 8.638], [4.89, 9.51, 12.058], [4.848, 4.446, 7.36], [6.923, 8.059, 5.882], [3.56, 4.6, 5.107], [10.394, 5.646, 9.352], [4.704, 3.78, 11.43], [0.083, 6.417, 7.871], [1.486, 10.451, 9.282], [8.781, 2.547, 7.832], [7.269, 8.095, 10.551], [5.454, 10.392, 13.312], [1.765, 9.303, 12.043], [4.752, 10.372, 15.87], [0.452, 0.403, 5.704], [1.98, 3.296, 11.218], [10.4, 6.648, 6.261], [6.131, 1.59, 6.385], [0.218, 4.02, 9.466], [0.49, 5.609, 13.298], [1.228, 3.154, 5.31], [3.222, 4.389, 11.089], [7.602, 1.926, 6.944], [0.953, 1.858, 6.271], [0.728, 6.289, 10.577], [5.069, 4.354, 5.753], [8.79, 5.746, 9.667], [5.443, 9.98, 10.592], [7.204, 2.869, 11.474], [2.431, 1.623, 6.88], [10.278, 2.245, 7.325], [0.614, 2.784, 10.467], [8.298, 1.824, 10.806], [3.51, 1.493, 8.072], [5.62, 2.829, 5.433], [5.017, 1.381, 7.538], [6.833, 7.271, 11.96], [4.718, 0.785, 14.55], [8.871, 6.285, 5.774], [6.242, 4.176, 11.06], [1.257, 9.47, 10.52], [7.275, 6.494, 6.116], [6.599, 5.614, 11.737], [1.311, 6.25, 12.141], [2.263, 4.556, 7.37], [8.531, 4.134, 7.7], [7.866, 0.218, 10.706], [10.399, 9.663, 6.637], [6.222, 5.468, 5.361], [3.064, 0.186, 8.882], [1.646, 7.787, 12.515], [7.186, 9.444, 6.697], [5.946, 3.706, 17.387], [4.664, 9.91, 23.442], [8.168, 6.45, 19.706], [9.888, 7.67, 19.279], [9.901, 2.264, 21.441], [8.161, 7.47, 23.397], [8.166, 9.913, 23.445], [6.412, 3.511, 23.025], [6.428, 2.574, 19.314], [8.163, 0.853, 21.92], [8.188, 3.574, 19.135], [4.716, 3.668, 19.66], [4.662, 2.217, 23.392], [10.161, 2.251, 16.025], [4.667, 6.098, 21.919], [9.914, -0.266, 21.631], [0.819, 0.384, 15.974], [4.661, 4.661, 23.45], [1.138, 8.869, 19.495], [2.907, 2.257, 21.44], [1.167, 4.657, 23.455], [9.908, 7.511, 21.439], [6.416, -0.266, 21.628], [2.974, 3.904, 17.761], [10.986, 2.363, 14.231], [2.845, 9.158, 17.668], [2.928, 2.501, 19.295], [6.53, 9.181, 17.74], [10.747, 3.914, 16.806], [6.416, 8.762, 23.017], [6.409, 2.261, 21.437], [4.62, 5.116, 18.211], [8.162, 4.662, 23.454], [9.832, 2.558, 19.447], [2.938, 6.398, 17.748], [1.157, 2.215, 23.395], [9.91, 3.512, 23.029], [1.189, -0.142, 18.066], [6.415, 4.982, 21.635], [4.735, 1.114, 19.651], [8.163, 6.101, 21.925], [4.634, 6.358, 19.824], [2.912, 1.148, 17.836], [2.917, 8.759, 23.018], [1.167, 6.095, 21.922], [8.162, -0.231, 18.286], [1.046, 3.643, 19.46], [2.923, 7.506, 21.433], [8.156, 2.219, 23.398], [4.67, 7.468, 23.39], [9.915, 4.985, 21.642], [2.896, 7.79, 19.29], [4.663, 0.848, 21.917], [1.279, 5.159, 18.119], [1.216, 6.336, 19.82], [9.827, 9.232, 17.728], [1.149, 1.103, 19.739], [1.172, 7.466, 23.389], [9.797, 1.304, 17.84], [2.915, 4.979, 21.632], [9.914, 8.764, 23.022], [8.171, 8.913, 19.676], [5.983, 6.505, 17.658], [1.165, 9.906, 23.448], [6.446, 7.661, 19.264], [4.602, -0.189, 17.971], [8.122, 1.117, 19.827], [2.912, -0.269, 21.629], [1.162, 0.847, 21.922], [2.913, 3.511, 23.025], [4.654, 8.863, 19.418], [6.416, 7.51, 21.433], [0.936, 1.436, 9.638], [1.518, 0.855, 14.315], [6.565, 2.409, 16.24], [5.686, 7.849, 15.299], [3.252, 1.243, 14.076], [8.564, 10.108, 13.57], [8.753, 4.434, 13.443], [0.719, 7.841, 15.368], [2.692, 4.023, 14.667], [8.271, 2.514, 15.59], [6.574, 1.214, 17.684], [8.212, 5.275, 16.926], [10.379, 6.548, 17.665], [5.584, 2.14, 14.749]]}, "run_times": ["melt and quench of 2 cells with the learned potential PET-MAD, 64 runs (158 atoms): 2,617 to 5,335 s each on 4 vCPUs (AMD EPYC, Intel Xeon).", "r²SCAN relaxation, 125 runs (158 atoms): 124 to 1,173 s each on 16 vCPUs (AMD EPYC, Intel Xeon).", "HSE06 single point, 4 runs (158 atoms): 615 to 832 s each on 16 vCPUs (Intel Xeon)."]}